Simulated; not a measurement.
{"formula": "MnFe3B4", "space_group": "Pm", "property": "relaxed structure and formation energy", "method": {"name": "r²SCAN", "program": "dft", "known_error": "On magnetic metals in our tests, it missed measured formation enthalpies by 0.08 eV per atom and volumes by 2% on average. Its competing phases and elements may have used one too. Put on one zero, their energies agreed within 0.13 meV per atom in nine of ten, but about one magnetic run in fifty ended in another state."}, "notes": ["A learned potential took the relaxation's first steps, and DFT finished it. No distortion of lower symmetry was looked for, except any that an order of spins or orbitals brings, so the crystal may be unstable against one.", "The hull is built from a list of measured and predicted phases of these elements, in the same method. Most of those were relaxed by a learned potential and then loosely by DFT, which in a few left the potential's cell as it was.", "In our tests the cohesive energies of 22 transition metals missed by 0.4 eV per atom on average, and a compound carries its elements' errors in proportion.", "The states at the Fermi level are averaged over about 0.1 eV.", "A label such as Fe1 counts that element's sites, in the structure's order.", "r²SCAN puts the magnetic metals Cr, Fe and Co too low in energy beside many of their compounds, so one that has been made can seem unstable, most of all where that element is among its competing phases. In our tests, the formation energies of CoSb, Co₂P, Zr₂Co, HfCo₂, FeGe, FeSi and Cr₃Si lay about 0.1 to 0.2 eV per atom above measured ones, but those of Pt's alloys with Cr or Fe (CrPt₃, FePt, FePt₃ and Fe₃Pt) lay about as far below.", "r²SCAN can give a metal moments that are too large, or that the real one lacks, and can choose the wrong order."], "values": {"formation_energy_eV_per_atom": -0.304, "energy_above_hull_meV_per_atom": 22, "cohesive_energy_eV_per_atom": 5.55, "band_gap_eV": 0.0, "states_at_fermi_level_per_eV_per_atom": 0.46, "unenhanced_sommerfeld_coefficient_mJ_per_K2_per_mol_of_atoms": 1.09, "density_g_per_cm3": 6.69, "volume_Å3_per_atom": 8.25, "magnetic_order": "ferromagnetic", "kind_of_order_is_decided_in_this_method": true, "net_moment_μB_per_formula_unit": 8.59, "dimensions_of_bonding": 3, "is_polar": true, "nearest_neighbours_Å": {"B–B": 1.78, "Fe–B": 2.15, "Mn–B": 2.16}, "neighbours": {"Mn": "7 B at 2.16 to 2.20 Å, 8 Fe at 2.62 to 2.96 Å and 2 Mn at 2.93 Å", "Fe1": "7 B at 2.15 to 2.23 Å, 8 Fe (2 at 2.63, 4 at 2.64 and 2 at 2.93 Å) and 2 Mn at 2.94 and 2.96 Å", "Fe2": "7 B at 2.16 to 2.22 Å, 6 Fe at 2.64 to 2.96 Å and 4 Mn (2 at 2.64 and 2 at 2.65 Å)", "Fe3": "7 B at 2.15 to 2.21 Å, 2 Mn at 2.62 Å and 8 Fe at 2.63 to 2.96 Å", "B1, B3 and B4": "2 B at 1.78 Å (111° apart), 5 Fe at 2.15 to 2.22 Å and 2 Mn at 2.16 to 2.20 Å", "B2": "2 B at 1.78 Å (111° apart), 6 Fe at 2.15 to 2.23 Å and 1 Mn at 2.20 Å"}, "lowest_mixture_of_other_formulas": [{"formula": "FeB", "space_group": "Cmcm", "share_of_atoms": 0.5, "formation_energy_eV_per_atom": -0.265, "structure_is_from": "the Materials Project"}, {"formula": "MnFeB2", "space_group": "Amm2", "share_of_atoms": 0.5, "formation_energy_eV_per_atom": -0.387, "structure_is_from": "our own calculations"}], "energy_above_that_mixture_meV_per_atom": 22}, "structure": {"cell": {"a": 4.094, "b": 2.929, "c": 5.502, "beta": 89.77}, "sites": [["Mn", "1a", 0, 0, 0], ["Fe", "1a", 0.2592, 0, 0.4972], ["Fe", "1b", 0.5006, 0.5, 0.8524], ["Fe", "1b", 0.7615, 0.5, 0.3536], ["B", "1a", 0.4957, 0, 0.142], ["B", "1a", 0.7672, 0, 0.6395], ["B", "1b", 0.2685, 0.5, 0.2123], ["B", "1b", 0.9941, 0.5, 0.7104]], "relaxed_in": "r²SCAN", "before_relaxation": {"source": "a calculated one from the Open Quantum Materials Database", "space_group": "Pm", "cell": {"a": 4.029, "b": 2.951, "c": 5.397, "beta": 90.02}, "sites": [["Mn", "1a", 0, 0, 0], ["Fe", "1a", 0.2585, 0, 0.5021], ["Fe", "1b", 0.4988, 0.5, 0.8603], ["Fe", "1b", 0.7601, 0.5, 0.3544], ["B", "1a", 0.497, 0, 0.1477], ["B", "1a", 0.7609, 0, 0.6425], ["B", "1b", 0.2632, 0.5, 0.216], ["B", "1b", 0.9956, 0.5, 0.7108]]}}, "notes_on_the_results": {"notes": ["The formation energy is relative to antiferromagnetic δ-Mn (lower in r²SCAN than its usual form), ferromagnetic bcc Fe and α-rhombohedral B.", "Another structure of this formula, one built by analogy with a form of W₃MnB₄, in space group Pmm2, lies 21 meV per atom below the crystal. That structure has a formation energy of −0.325 eV per atom and 8.2 Å³ per atom, and is listed with 8 atoms in its primitive cell. On its own mesh of k-points, that structure's gap is zero in r²SCAN.", "The relaxed crystal is itself among the listed phases, one from OQMD."]}, "run_times": {"relaxation_and_ground_state": ["The learned potential PET-OMat, first guess at the structure, which DFT may not use (8 atoms): 6 s on 4 vCPUs (Intel Xeon).", "r²SCAN single point, 21 runs (8 atoms): from 10 s (144 k-points, spin-polarised) to 30 s (540 k-points, spin-polarised, light settings) on 4 vCPUs (AMD EPYC), summing to 8.0 min.", "r²SCAN single point, 31 runs (spin-polarised): from 9 s (8 atoms, 600 k-points, light settings) to 42 s (16 atoms, 648 k-points) on 16 vCPUs (AMD EPYC), summing to 8.7 min.", "r²SCAN relaxation, 5 runs (spin-polarised): from 23 s (8 atoms, 600 k-points, 7 steps) to 48 s (16 atoms, 320 k-points, 7 steps) on 16 vCPUs (AMD EPYC), summing to 2.5 min.", "r²SCAN single point with band energies, 2 runs (8 atoms, 1,296 k-points, bands at 414 k-points, spin-polarised): 27 to 35 s each on 16 vCPUs (AMD EPYC).", "Together these used 3.8 vCPU-hours."]}}